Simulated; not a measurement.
{"formula": "Co2SiO4", "space_group": "Pnma", "property": "a calculation that gave no result", "of": {"calculation": "a search for hops corrected by DFT", "settings": {"ion": "Co", "by": "interstitial", "directions": 1}}, "method": {"name": "a search for hops corrected by DFT, for the crystal as relaxed in r²SCAN+U (U = 2.3 eV on Co)", "program": "UPET 0.3.1, and the DFT code"}, "notes": ["The remaining notes are on the crystal's structure and ground state.", "In our tests on oxides, the gap in r²SCAN with a U missed measured ones by 0.5 eV on average, and was about as often too wide as too narrow.", "r²SCAN+U can choose the wrong magnetic order, or give one to a crystal that really has none."], "structure": {"cell": {"a": 10.265, "b": 6.027, "c": 4.799}, "sites": [["Co", "4a", 0, 0, 0], ["Co", "4c", 0.2207, 0.25, 0.4899], ["Si", "4c", 0.4039, 0.25, 0.9274], ["O", "4c", 0.0507, 0.25, 0.716], ["O", "4c", 0.408, 0.25, 0.2652], ["O", "8d", 0.165, 0.5343, 0.2806]], "relaxed_in": "r²SCAN+U (U = 2.3 eV on Co)", "starting_structure": "a measured one from the Crystallography Open Database"}, "ground_state": {"method": "r²SCAN+U", "program": "dft", "energy_above_hull_meV_per_atom": 0, "magnetic_order": "antiferromagnetic"}, "notes_on_the_results": {"notes": ["No barrier is given for interstitial Co, since DFT didn't settle the saddle in 10 steps from the learned potential's structure. The search ran in the learned potential PET-OMat, in a supercell of 56 atoms that repeats every 7.7 Å, with the crystal's lattice held. The interstitial is made by adding Co²⁺, against a uniform background charge. As the potential relaxes it in this supercell, without DFT, the interstitial can rest in several forms. Form A is a pair of Co atoms 2.38 Å apart that share one Co1 site. Form B, which is 0.25 eV higher, is at (0.18, 0.25, 0.03), with 5 O at 2.08 to 2.35 Å, 1 Si at 2.41 Å and 4 Co at 2.49 to 2.77 Å. In r²SCAN+U, form A is the lowest, and form B is 0.65 eV higher. Energies are counted from the interstitial's lowest form, and the potential's values, in the same supercell, are in brackets. Those values, all of the potential's other figures below and the lengths of the hops come from structures that the potential relaxed and DFT didn't. The interstitial's hop calculated in r²SCAN+U is one from form A to form B, in which 2 atoms move together, by 1.40 and 1.18 Å, with its saddle at 1.17 eV (0.27). DFT's steps broke off before they had settled the saddle at 1.17 eV, so that energy is only the last step's, and is no result. The potential's own energies, on structures that it relaxed and DFT didn't, give 0.27 eV in this supercell. Taken as they stand, DFT's give a path along b at 1.17 eV. That figure comes from a run that broke down, so it is no result. For such a defect a potential can be much farther from DFT than for a simple ion in a salt. In the supercell the potential has 0.27 eV for the saddle that limits its own easiest path, and on the same structures, with no atom moved, a second potential, MACE-MPA-0, has 0.29 eV."]}, "run_times": {"this_calculation": ["The learned potential PET-OMat, relaxations and nudged elastic bands for an interstitial's hops, then single points of the smaller cell in MACE-MPA-0 (57 atoms, at least 17 paths, minima and saddles relaxed again with 225 atoms): 69 min on 16 vCPUs (AMD EPYC).", "The learned potential PET-OMat, finite-difference Hessian to precondition DFT's steps, 3 runs (57 atoms): 41 s each on 4 vCPUs (AMD EPYC), summing to 2.0 min.", "r²SCAN+U single point, 24 runs (57 atoms, 1 k-point, spin-polarised, charged cell): 59 s to 3.1 min each on 4 vCPUs (AMD EPYC), summing to 48 min.", "Together these used 22 vCPU-hours."]}}